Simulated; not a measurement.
{"formula": "Ni3PtTe8", "space_group": "C2/m", "property": "band gap", "method": {"name": "HSE06, without phonons or spin–orbit coupling", "program": "dft", "known_error": "In our tests HSE06 closed several narrow gaps, of up to 0.3 eV, and an optical one of 0.75 eV. A zero can also be false where the real crystal has a lower symmetry."}, "notes": ["The calculation keeps the crystal's symmetry, so it could miss a gap that needs orbitals or charges to order, or atoms to pair."], "caution": "The crystal's structure or ground state is in some doubt; see the notes after the results.", "values": {"band_gap_eV": 0.0, "band_gap_with_spin_orbit_eV": null}, "structure": {"cell": {"a": 10.575, "b": 7.806, "c": 8.565, "beta": 127.85}, "sites": [["Ni", "2a", 0, 0, 0], ["Ni", "4f", 0.25, 0.25, 0.5], ["Pt", "2b", 0, 0.5, 0], ["Te", "4i", 0.044, 0, 0.3338], ["Te", "4i", 0.4498, 0, 0.6546], ["Te", "8j", 0.2112, 0.2422, 0.1697]], "relaxed_in": "r²SCAN+rVV10", "starting_structure": "a calculated one from the Alexandria database"}, "ground_state": {"method": "r²SCAN+rVV10", "program": "dft", "energy_above_hull_meV_per_atom": 9, "band_gap_eV": 0.0, "band_gap_with_spin_orbit_eV": 0.0, "magnetic_order": "none", "kind_of_order_is_decided_in_this_method": false}, "notes_on_the_results": {"notes": ["HSE06 with spin–orbit coupling wasn't run, since so plain a metal would have no gap with it either.", "The remaining notes are on the crystal's structure and ground state.", "The magnetic order is undecided, since the lowest states are too close to rank with confidence."]}, "run_times": {"this_property": ["HSE06 single point with band energies (12 atoms, 60 k-points, bands at 11 k-points): 50 s on 16 vCPUs (AMD EPYC).", "HSE06 single point (12 atoms, 60 k-points): 41 s on 16 vCPUs (AMD EPYC).", "Together these used 24 vCPU-minutes."]}}